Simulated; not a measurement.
{"formula": "Cd4TeSe3", "space_group": "P-43m", "property": "second-order optical susceptibility", "method": {"name": "r²SCAN perturbation theory to third order, for the electrons at low frequency with the ions held, on the structure from r²SCAN+rVV10", "program": "The DFT code, with our own scripts for the figures over directions", "known_error": "In our tests on CdTe, ZnGeP₂, GaAs and ZnO, whose gaps in r²SCAN are under 1.5 eV, the largest entries were 1.2, 1.2, 1.35 and 3.2 times those measured with infrared light (ZnO's by Zu et al., arXiv:2304.14532), and a smaller entry was far rougher."}, "notes": ["The response has local fields but no excitons, and keeps r²SCAN's own gap, which is about 1.0 eV on its k-mesh, though a mesh can miss the band edges.", "d is half of χ⁽²⁾, in Voigt's notation with x, y and z along a, b and c. Symmetry, and Kleinman's at low frequency, gives the entries that aren't listed, and all change sign in the inverted crystal.", "A powder's d is Kurtz and Perry's root mean square over orientations, which ignores phase matching. The largest d is a size, without its sign.", "Miller's ratio is the powder's d over the cube of the mean linear susceptibility.", "A direction in square brackets is a lattice vector's.", "The values leave out spin–orbit coupling.", "The remaining notes are on the crystal's structure and ground state.", "Without spin–orbit coupling, a narrow gap in r²SCAN+rVV10 of a compound of Sb, Te, Hg or Tl can be too wide as well as too narrow.", "With spin–orbit coupling a gap in r²SCAN+rVV10 is usually too narrow, so it needn't be nearer the real one than the gap without."], "structure": {"cell": {"a": 6.206}, "sites": [["Cd", "4e", 0.2589, 0.2589, 0.2589], ["Te", "1a", 0, 0, 0], ["Se", "3c", 0, 0.5, 0.5]], "relaxed_in": "r²SCAN+rVV10", "starting_structure": "an ordered model of a disordered alloy, made by putting other elements into a structure from the Materials Project or the Crystallography Open Database and relaxing it with the learned potential PET-OMat"}, "values": {"powder_d_pm_per_V": 35.1, "largest_d_with_pump_and_harmonic_polarised_alike_pm_per_V": 48.0, "light_polarised_for_that_d": "along [111]", "d_pm_per_V": {"d14": -41.5}, "refractive_index": 2.62, "miller_ratio_pm_per_V": 0.174}, "ground_state": {"method": "r²SCAN+rVV10", "program": "dft", "energy_above_hull_meV_per_atom": 11, "magnetic_order": "none"}, "run_times": {"this_property": ["r²SCAN DFPT Raman tensors and χ⁽²⁾ with their ground state (8 atoms, 4×4×4 k-mesh, 9×9×9 k-mesh for the density and further k-points of its own for the field's response): 4.8 min on 16 vCPUs (AMD EPYC)."]}}